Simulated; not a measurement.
{"formula": "AgCd2GaS4", "space_group": "Pmn2_1", "property": "Pockels effect", "method": {"name": "r²SCAN perturbation theory for χ⁽²⁾, the Raman tensors, the Born charges and the vibrations at Γ, in a clamped cell at 0 K and at low optical frequency", "program": "The DFT code, with our own scripts for combining those by Veithen, Gonze and Ghosez's formula", "known_error": "In our tests on ten bulk crystals with gaps over 1.5 eV in r²SCAN, a main entry was typically 16% from the measured one and 0.6 to 1.3 times it, but three or four times off against films of AlN and GaN, and other entries were rougher."}, "notes": ["r is in Voigt's notation, with x, y and z along a, b and c. Symmetry gives the entries that aren't listed, and all change sign in the inverted crystal.", "Each largest value is over all polarisations of the light and directions of the field. The field's sense, which isn't given, is the one that makes r positive, and its parts' signs follow that.", "A field E changes the refractive index n by −n³rE/2.", "The remaining notes are on the crystal's structure and ground state.", "r²SCAN puts Cu's and Ag's filled d levels too high, so such a compound's gap is typically 0.6 to 1.1 eV too narrow, and can close."], "values": {"largest_r_pm_per_V": 3.17, "largest_n3r_pm_per_V": 44.2, "largest_n3r_over_the_permittivity_along_the_field_pm_per_V": 4.79, "of_the_largest_r": {"light_polarised": "along c", "field": "along c", "electrons_part_pm_per_V": 1.58, "ions_part_pm_per_V": 1.59, "clamped_permittivity_along_the_field": 9.24, "vibrations_that_give_most": [{"frequency_cm-1": 246, "part_pm_per_V": 0.75, "kinetic_energy": "87% on S"}, {"frequency_cm-1": 145, "part_pm_per_V": 0.6, "kinetic_energy": "34% on Cd, 34% on Ga, 17% on S and 14% on Ag"}, {"frequency_cm-1": 213, "part_pm_per_V": 0.37, "kinetic_energy": "82% on S and 14% on Cd"}]}, "r_pm_per_V": {"r33": 3.17, "r23": -1.66, "r13": -1.66, "r42": -1.51, "r51": -1.5}, "electrons_parts_pm_per_V": {"r33": 1.58, "r23": -0.79, "r13": -0.78, "r42": -0.77, "r51": -0.77}, "ions_parts_pm_per_V": {"r33": 1.59, "r23": -0.88, "r13": -0.87, "r42": -0.74, "r51": -0.73}, "refractive_indices_for_light_polarised": {"along a": 2.39, "along b": 2.376, "along c": 2.408}}, "structure": {"cell": {"a": 8.179, "b": 6.925, "c": 6.632}, "sites": [["Ag", "2a", 0, 0.1595, 0], ["Cd", "4b", 0.2471, 0.324, 0.496], ["Ga", "2a", 0, 0.8227, 0.4998], ["S", "2a", 0, 0.1338, 0.6144], ["S", "2a", 0, 0.8198, 0.1556], ["S", "4b", 0.2325, 0.675, 0.6125]], "relaxed_in": "r²SCAN", "starting_structure": "a measured one from the Crystallography Open Database"}, "ground_state": {"method": "r²SCAN", "program": "dft", "energy_above_hull_meV_per_atom": 0, "magnetic_order": "none"}, "notes_on_the_results": {"notes": ["The electrons' response keeps r²SCAN's own gap, which is about 1.6 eV on its k-mesh, though a mesh can miss the band edges. The cell is clamped, as above its acoustic resonances, so the part that a piezoelectric strain adds is left out.", "The product n³r is largest for about the same light and field as r.", "The ratio of n³r to the clamped permittivity along the field is largest for about the same light and field as r."]}, "run_times": {"this_property": ["r²SCAN DFPT Raman tensors and χ⁽²⁾ with their ground state (16 atoms, 48 k-points, 8×8×8 k-mesh for the field's response in a reduced basis): 28 min on 16 vCPUs (AMD EPYC).", "r²SCAN DFPT Γ-point phonons, permittivity and Born charges with their ground state (16 atoms, 48 k-points, 640-point k-mesh for the field's response in a reduced basis): 12 min on 16 vCPUs (AMD EPYC).", "Together these used 11 vCPU-hours."]}}